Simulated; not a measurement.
{"formula": "Cs6AgCl5", "space_group": "C2/m", "property": "Bader charges", "method": {"name": "r²SCAN+rVV10, with Bader's analysis of the density", "program": "our DFT code", "known_error": "In our tests on over 100 crystals, our DFT code's and VASP's mean charges of an element differed by 0.01 e in the median, and by about 0.3 e at most, in perchlorates, where our DFT code's match a calculation with all the electrons."}, "notes": ["A Bader charge is not an oxidation state: in a salt it's usually smaller, and in an alloy it also counts how the atoms share the space.", "Our own script averages the atoms' charges, and gives any maximum of the density on a bond between two like atoms of a non-metal or metalloid to those atoms.", "The remaining notes are on the crystal's structure and ground state.", "r²SCAN+rVV10 puts Cu's and Ag's filled d levels too high, so such a compound's gap is typically 1 to 2 eV too narrow, and can close."], "structure": {"cell": {"a": 8.575, "b": 14.856, "c": 8.573, "beta": 109.52}, "sites": [["Cs", "4i", 0.2607, 0, 0.7448], ["Cs", "8j", 0.241, 0.327, 0.7432], ["Ag", "2a", 0, 0, 0], ["Cl", "2d", 0, 0.5, 0.5], ["Cl", "4g", 0, 0.3322, 0], ["Cl", "4h", 0, 0.1621, 0.5]], "relaxed_in": "r²SCAN+rVV10", "starting_structure": "a calculated one from the Alexandria database"}, "values": {"mean_charges_e": {"Cs": 0.83, "Ag": -0.7, "Cl": -0.86}, "mean_basin_volumes_Å3": {"Cs": 40.7, "Ag": 51.8, "Cl": 40.3}}, "ground_state": {"method": "r²SCAN+rVV10", "program": "our DFT code", "energy_above_hull_meV_per_atom": 80, "magnetic_order": "none"}, "notes_on_the_results": {"notes": ["The basins leave out 3% of the cell, where the density is under 0.001 electrons per bohr³."]}, "run_times": {"this_property": ["Our DFT code, r²SCAN+rVV10 single point with Bader charges (12 atoms, 100 k-points): 23 s on 16 vCPUs (Intel Xeon)."]}}